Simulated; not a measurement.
{"material": "amorphous SiO₂/largely crystalline HfO₂ with an oxide layer of 75% Ca and 25% Zr", "family": "dipole layers between amorphous silica and largely crystalline hafnia", "design": {"dopant": "Ca", "codopant": "Zr", "share": 25}, "added_cations_1e14_per_cm2": {"Ca": 5.44, "Zr": 1.81}, "method": "Learned potentials made this structure. NEP89 quenched the two films, and PET-MAD relaxed them, and then, with every mass set to 25 u, melted the middle of the stack at 5000 K, held it at 3200 K for 4.5 ps, cooled it to 1400 K in 9 ps and then to 100 K, and relaxed it. r²SCAN at 500 eV (PAW, Γ point, dipole correction) then relaxed it for up to 12 steps, towards 0.12 eV/Å. Atoms tagged 0 stayed where the potentials put them, and those tagged 2 moved as one body. The undoped stacks' and crystalline oxides' values were calculated beforehand in the DFT code, with the same PAW files. A threshold shift is the vacuum step of a blank, which is the same stack with a layer of HfO₂, less this stack's.", "check_against_measurements": "This method missed its check: for six elements, differences between mean shifts were 0.32 V off, where 0.25 was allowed and predicting no change gives 0.44. That supports a large change's direction, and not its size. The other quantities are unchecked. No measured shift was compared for Ca. No measured shift was compared for Zr.", "limits": "There is no silicon channel, gate metal or fixed charge, and the layer was put at the interface by hand. The potentials have no explicit long-range electrostatics. PET-MAD's energies favour large dipoles more than r²SCAN's do, so it probably exaggerates differences between layers. The slab's free faces can set its gap. The melt's height is fixed by an assumed volume for each oxide, which the added thickness mostly repeats.", "note": "This is one small glass. Its step scatters from glass to glass by 0.6 to 1.2 V, depending on the layer, so only the mean of many is a prediction. A state's shares are as the DFT code divides it among the atoms, and another division would give other shares.", "zero_of_the_shifts": "The blank only adds HfO₂ to HfO₂, which should shift nothing, yet its vacuum step lies 0.26 ± 0.05 V from that of the stack with no layer, for an unknown cause. So the zero of these shifts is unsure by about that much, and those from the blank were mostly more negative than the measured ones.", "threshold_shift_of_all_cells_V": {"mean": -0.646, "standard_error": 0.07, "cells": 127, "mean_from_the_stack_with_no_layer": -0.382}, "r2SCAN": {"vacuum_step_hafnia_less_silica_eV": -1.831, "slab_gap_eV": 3.69, "highest_filled_state_shares": {"Si": 0.04, "O": 0.95, "Hf": 0.0, "Ca": 0.01, "Zr": 0.0}, "lowest_empty_state_shares": {"Si": 0.0, "O": 0.39, "Hf": 0.61, "Ca": 0.0, "Zr": 0.0}, "threshold_shift_V": 1.21, "largest_force_left_eV_per_angstrom": 0.109, "dopants": {"Ca": {"effective_coordination_number": 4.68, "oxygen_bond_angstrom": 2.348, "share_of_its_oxygens_on_Si": 0.76, "share_of_its_oxygens_on_Hf": 0.32}, "Zr": {"effective_coordination_number": 4.81, "oxygen_bond_angstrom": 2.056, "share_of_its_oxygens_on_Si": 0.6, "share_of_its_oxygens_on_Hf": 0.5}}, "Si_O_Si_bridges": 38, "oxygens_on_one_Si": 20, "O_O_bonds": 0}, "structure_from_the_learned_potentials": {"cell_angstrom": [10.5, 10.5, 29.0], "elements": "Si O O Si Si O O O O Si O O O Si O Si O Si O O O O Si O Si Si Si Si O O Si O O O Si Si Si Si O O O O Si O O O Si O O O O O O O O Si O O O O O O O O O Si O Si O Si O Si O O O Hf O O Hf O Hf Hf Hf O O Hf Hf O Hf O O O Hf O Hf O O O O O Hf Hf O O Hf O Hf O O O O O O Hf Hf O O Hf O O O O O Hf O Hf O O O Hf O Hf O O O Hf Hf O O Hf O O O O Ca Zr O O Ca O O O O Ca O Ca O Ca Zr Ca O O", "tags": "011110101110101011011100011100110011010010000101001111111101111000100001212211212121211222211211112122212211112111122122121122222212211212112121111111111111111111", "positions_angstrom": [[6.169, 8.598, 8.572], [0.872, 10.352, 11.752], [9.681, 3.15, 9.697], [9.911, 10.053, 11.168], [9.73, 2.849, 14.082], [3.147, 6.063, 6.813], [3.283, 2.665, 11.889], [7.966, 6.501, 6.07], [5.537, 8.226, 9.953], [7.06, 7.305, 16.869], [10.308, 1.395, 14.481], [3.481, 0.656, 8.233], [8.395, 3.181, 14.912], [1.668, 5.991, 7.503], [7.803, 5.976, 13.082], [1.436, 3.488, 6.204], [10.328, 8.342, 13.822], [5.2, 7.458, 11.321], [7.749, 8.847, 8.764], [3.069, 1.716, 15.653], [5.178, 0.961, 10.253], [3.027, 5.125, 10.813], [9.06, 3.06, 6.55], [9.16, 4.525, 7.194], [2.323, 1.757, 8.421], [9.802, 3.742, 11.182], [4.587, 2.604, 12.881], [2.325, 6.572, 10.623], [2.502, 4.258, 5.191], [5.231, 5.897, 5.413], [8.84, 7.905, 9.492], [8.646, 4.842, 10.957], [0.892, 1.212, 8.942], [1.892, 6.64, 8.983], [7.601, 5.934, 11.519], [0.709, 5.142, 15.495], [6.396, 6.218, 6.557], [1.187, 7.528, 13.389], [6.425, 4.864, 7.494], [9.197, 1.808, 7.583], [0.345, 3.985, 14.431], [5.918, 7.503, 7.413], [6.14, 3.351, 6.917], [2.119, 2.193, 6.868], [5.834, 2.175, 7.987], [2.712, 2.948, 9.432], [3.899, 4.96, 5.84], [1.217, 6.895, 11.833], [10.445, 3.09, 5.609], [4.702, 3.563, 6.168], [2.41, 8.558, 13.678], [3.533, 7.564, 11.084], [0.914, 3.906, 11.334], [9.376, 2.845, 12.467], [6.113, 2.755, 12.493], [2.458, 3.622, 10.879], [4.385, 1.026, 13.544], [9.172, 0.708, 10.124], [7.493, 2.953, 6.035], [4.278, 3.834, 13.937], [8.14, 7.307, 10.833], [10.052, 8.788, 10.079], [5.965, 5.981, 11.215], [9.209, 6.753, 8.401], [0.376, 6.528, 6.583], [5.028, 0.92, 8.651], [7.206, 0.401, 18.008], [9.854, 1.72, 9.066], [5.696, 10.062, 8.151], [9.309, 6.097, 6.953], [1.32, 4.409, 7.564], [4.451, 0.983, 15.225], [7.32, 10.103, 21.991], [0.255, 0.745, 18.074], [2.067, 2.367, 23.757], [5.571, 3.739, 22.282], [7.91, 8.259, 17.947], [1.751, 9.705, 16.239], [3.822, 6.322, 23.384], [2.047, 8.71, 20.166], [2.07, 3.737, 22.284], [5.344, 9.87, 18.13], [9.07, 8.989, 22.284], [10.079, 5.414, 16.638], [5.573, 5.177, 23.808], [7.256, 1.963, 19.662], [0.274, 7.487, 19.771], [7.319, 7.577, 21.8], [0.322, 6.324, 23.384], [0.318, 7.576, 21.8], [9.07, 7.618, 23.757], [5.6, 8.679, 19.909], [1.948, 10.005, 18.317], [5.572, 10.427, 23.807], [2.155, 4.576, 18.487], [3.813, 3.307, 18.101], [8.998, 8.716, 20.169], [5.545, 2.106, 15.681], [2.068, 7.617, 23.759], [1.302, 6.368, 14.583], [2.07, 8.988, 22.286], [7.322, 6.324, 23.383], [3.815, 7.576, 21.801], [7.471, 7.05, 15.4], [0.321, 1.074, 23.382], [0.32, 10.102, 21.994], [0.249, 2.049, 19.686], [3.825, 5.807, 18.31], [9.0, 0.909, 19.818], [0.276, 8.653, 18.206], [0.317, 2.325, 21.798], [4.902, 10.085, 15.888], [7.266, 5.933, 17.895], [9.045, 4.592, 18.262], [7.368, 7.29, 19.72], [9.07, 10.427, 23.808], [3.814, 2.325, 21.798], [5.566, 4.703, 18.412], [0.322, 4.853, 21.995], [2.071, 10.426, 23.808], [2.154, 3.455, 20.157], [5.568, 2.369, 23.753], [1.777, 6.191, 19.586], [3.823, 7.336, 19.635], [2.073, 5.176, 23.809], [3.821, 1.075, 23.382], [9.068, 2.369, 23.753], [3.821, 4.852, 21.994], [5.568, 7.618, 23.756], [9.071, 3.739, 22.282], [7.42, 3.298, 18.072], [7.321, 1.075, 23.38], [3.82, 10.101, 21.994], [9.19, 6.146, 19.57], [2.076, 4.662, 16.348], [5.57, 8.989, 22.283], [3.816, 1.945, 19.691], [7.316, 2.328, 21.797], [5.541, 0.859, 19.826], [9.128, 9.96, 18.268], [9.072, 5.177, 23.808], [9.03, 3.466, 20.11], [7.322, 4.854, 21.992], [3.49, 8.586, 18.109], [3.558, 8.258, 15.7], [0.256, 10.022, 14.984], [9.159, 10.036, 16.17], [5.404, 4.723, 16.385], [7.862, 8.188, 13.458], [5.58, 3.413, 20.074], [0.33, 3.563, 18.294], [5.583, 8.295, 12.613], [5.678, 6.164, 19.907], [3.105, 9.988, 11.984], [2.003, 0.946, 19.888], [7.099, 1.043, 11.383], [8.664, 9.971, 12.214], [6.701, 4.609, 14.404], [3.849, 3.576, 15.855], [7.654, 1.453, 16.015], [5.606, 7.937, 17.141], [3.74, 0.576, 18.134]]}, "structure_after_r2SCAN": {"cell_angstrom": [10.5, 10.5, 29.0], "elements": "Si O O Si Si O O O O Si O O O Si O Si O Si O O O O Si O Si Si Si Si O O Si O O O Si Si Si Si O O O O Si O O O Si O O O O O O O O Si O O O O O O O O O Si O Si O Si O Si O O O Hf O O Hf O Hf Hf Hf O O Hf Hf O Hf O O O Hf O Hf O O O O O Hf Hf O O Hf O Hf O O O O O O Hf Hf O O Hf O O O O O Hf O Hf O O O Hf O Hf O O O Hf Hf O O Hf O O O O Ca Zr O O Ca O O O O Ca O Ca O Ca Zr Ca O O", "tags": "011110101110101011011100011100110011010010000101001111111101111000100001212211212121211222211211112122212211112111122122121122222212211212112121111111111111111111", "positions_angstrom": [[6.169, 8.598, 8.572], [0.601, 10.415, 12.054], [9.703, 3.183, 9.592], [9.738, 10.093, 11.246], [9.37, 2.981, 13.911], [3.147, 6.063, 6.813], [3.073, 2.466, 11.728], [7.966, 6.501, 6.07], [5.498, 8.264, 9.949], [6.626, 7.133, 16.571], [9.981, 1.57, 14.375], [3.481, 0.656, 8.233], [8.03, 3.281, 14.741], [1.668, 5.991, 7.503], [7.766, 5.846, 12.928], [1.436, 3.488, 6.204], [10.106, 8.245, 13.548], [5.131, 7.41, 11.256], [7.749, 8.847, 8.764], [2.716, 1.535, 15.206], [5.139, 0.975, 10.249], [2.96, 5.063, 10.86], [9.06, 3.06, 6.55], [9.16, 4.525, 7.194], [2.323, 1.757, 8.421], [9.691, 3.787, 11.064], [4.406, 2.504, 12.684], [2.283, 6.51, 10.595], [2.502, 4.258, 5.191], [5.231, 5.897, 5.413], [8.832, 7.91, 9.496], [8.587, 4.897, 10.704], [0.892, 1.212, 8.942], [1.892, 6.64, 8.983], [7.534, 5.912, 11.38], [0.412, 5.198, 15.282], [6.396, 6.218, 6.557], [1.004, 7.499, 13.207], [6.425, 4.864, 7.494], [9.197, 1.808, 7.583], [-0.078, 4.2, 14.122], [5.918, 7.503, 7.413], [6.14, 3.351, 6.917], [2.119, 2.193, 6.868], [5.834, 2.175, 7.987], [2.654, 3.017, 9.354], [3.899, 4.96, 5.84], [1.09, 6.809, 11.699], [10.445, 3.09, 5.609], [4.702, 3.563, 6.168], [2.232, 8.526, 13.41], [3.474, 7.516, 11.025], [0.8, 3.878, 11.325], [9.077, 2.888, 12.278], [5.932, 2.799, 12.381], [2.326, 3.587, 10.828], [4.298, 0.898, 13.285], [9.146, 0.759, 10.156], [7.493, 2.953, 6.035], [3.97, 3.734, 13.688], [8.083, 7.338, 10.818], [9.987, 8.844, 10.165], [5.904, 5.945, 11.057], [9.209, 6.753, 8.401], [0.376, 6.528, 6.583], [5.028, 0.92, 8.651], [6.793, 0.263, 17.624], [9.854, 1.72, 9.066], [5.696, 10.062, 8.151], [9.309, 6.097, 6.953], [1.32, 4.409, 7.564], [4.146, 0.82, 14.955], [6.881, 9.942, 21.627], [-0.162, 0.636, 17.684], [1.627, 2.206, 23.393], [5.131, 3.578, 21.918], [7.539, 8.104, 17.558], [1.329, 9.652, 15.847], [3.383, 6.161, 23.02], [1.606, 8.573, 19.806], [1.631, 3.576, 21.92], [4.933, 9.76, 17.794], [8.63, 8.828, 21.92], [9.837, 5.475, 16.473], [5.134, 5.016, 23.444], [6.843, 1.81, 19.294], [-0.166, 7.369, 19.395], [6.879, 7.416, 21.436], [-0.117, 6.163, 23.02], [-0.122, 7.415, 21.436], [8.631, 7.458, 23.393], [5.164, 8.552, 19.581], [1.517, 9.885, 17.921], [5.132, 10.266, 23.443], [1.707, 4.449, 18.159], [3.373, 3.168, 17.773], [8.567, 8.578, 19.806], [5.163, 1.956, 15.525], [1.628, 7.456, 23.395], [1.167, 6.431, 14.491], [1.63, 8.827, 21.922], [6.882, 6.163, 23.02], [3.376, 7.415, 21.437], [6.978, 6.85, 15.098], [-0.119, 0.914, 23.018], [-0.119, 9.941, 21.63], [-0.179, 1.896, 19.315], [3.39, 5.659, 18.01], [8.58, 0.76, 19.418], [-0.14, 8.534, 17.824], [-0.123, 2.164, 21.434], [4.538, 9.909, 15.61], [6.857, 5.778, 17.581], [8.64, 4.47, 17.945], [6.943, 7.173, 19.367], [8.631, 10.266, 23.444], [3.374, 2.164, 21.434], [5.14, 4.571, 18.1], [-0.118, 4.692, 21.631], [1.632, 10.265, 23.444], [1.712, 3.304, 19.806], [5.128, 2.208, 23.389], [1.326, 6.06, 19.238], [3.389, 7.214, 19.277], [1.634, 5.015, 23.445], [3.381, 0.914, 23.018], [8.628, 2.208, 23.389], [3.381, 4.691, 21.63], [5.128, 7.457, 23.392], [8.631, 3.578, 21.918], [7.018, 3.163, 17.736], [6.882, 0.914, 23.016], [3.38, 9.94, 21.63], [8.757, 6.01, 19.251], [1.715, 4.499, 16.043], [5.13, 8.828, 21.919], [3.382, 1.799, 19.333], [6.876, 2.167, 21.433], [5.121, 0.715, 19.454], [8.726, 9.833, 17.803], [8.632, 5.016, 23.444], [8.602, 3.324, 19.759], [6.882, 4.693, 21.628], [3.049, 8.46, 17.753], [3.186, 8.06, 15.435], [-0.05, 10.113, 14.507], [8.791, 9.975, 15.712], [4.973, 4.615, 16.088], [7.706, 8.1, 13.367], [5.145, 3.256, 19.729], [-0.107, 3.41, 17.934], [5.496, 8.124, 12.612], [5.264, 6.032, 19.571], [2.934, 10.006, 11.848], [1.569, 0.8, 19.518], [7.056, 1.203, 11.322], [8.466, 10.051, 12.251], [6.325, 4.678, 14.126], [3.466, 3.401, 15.572], [7.332, 1.446, 15.703], [5.188, 7.754, 16.912], [3.318, 0.455, 17.769]]}, "run_times": ["melt and quench of 2 cells with the learned potential PET-MAD, 64 runs (162 atoms): 1,955 to 5,903 s each on 4 vCPUs (AMD EPYC, Intel Xeon).", "r²SCAN relaxation, 127 runs (162 atoms): 81 to 926 s each on 16 vCPUs (AMD EPYC, Intel Xeon).", "HSE06 single point, 4 runs (162 atoms): 489 to 983 s each on 16 vCPUs (AMD EPYC, Intel Xeon)."]}